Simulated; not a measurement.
{"formula": "Cs2Te", "space_group": "Pnma", "property": "orbital make-up of the electronic states", "method": {"name": "r²SCAN+rVV10, with Löwdin's projections of the states", "program": "our DFT code", "known_error": "In our tests on 61 crystals, our DFT code and VASP agreed within 0.05 eV on a centre and 1 point on a share nine times in ten, but another choice of orbitals often changes a share by 10 to 60% of itself, and typically moves a centre by 0.1 eV, or by 0.3 for an early metal's d and 0.7 for a metal's p."}, "notes": ["Our DFT code projects the states on free atoms' orbitals, made orthogonal by Löwdin's method, and our own script averages over energy, so counts and shares are approximate.", "A shell's centre is the mean energy of the middle 80% of its filled states, over all its element's atoms, and its marks are the means around their 10% and 90% points. Its count includes its share of the bonds, so a formally empty shell has one too.", "Energies are from the valence-band top, and states are counted down to −17 eV. A shell may have gaps between its marks, so its centre is a mean and needn't be a level. Weight in a distant band can pull a mark far out, and the centre too.", "The shares of the highest filled and the lowest empty state are means over any states that are degenerate with them. Those within 0.3 eV can differ, since a flatter band nearby can outweigh that state.", "The empty d shell of Cs isn't projected on, so the other atoms' shares take in part of that weight.", "These states are calculated without spin–orbit coupling, which would split Cs 5p and Te 5p.", "The remaining notes are on the crystal's structure and ground state.", "The gap in r²SCAN+rVV10 is typically 20 to 30% too narrow, by our tests.", "With spin–orbit coupling a gap in r²SCAN+rVV10 is usually too narrow, so it needn't be nearer the real one than the gap without."], "caution": "Some of these results are doubtful; see the notes after them.", "structure": {"cell": {"a": 8.351, "b": 6.056, "c": 11.527}, "sites": [["Cs", "4c", 0.0289, 0.25, 0.2012], ["Cs", "4c", 0.1921, 0.25, 0.5755], ["Te", "4c", 0.233, 0.25, 0.8969]], "relaxed_in": "r²SCAN+rVV10", "starting_structure": "a calculated one from the Materials Project"}, "values": {"filled_shells": {"Cs 5p": {"electrons_per_atom": 6.0, "centre_eV": -8.8, "lower_mark_eV": -9.5, "upper_mark_eV": -8.2}, "Te 5s": {"electrons_per_atom": 1.8, "centre_eV": -8.94, "lower_mark_eV": -9.8, "upper_mark_eV": -8.1}, "Te 5p": {"electrons_per_atom": 5.4, "centre_eV": -0.45, "lower_mark_eV": -0.8, "upper_mark_eV": -0.2}}, "shares_within_0.3_eV_of_the_valence_band_top_percent": {"Te 5p": 93, "the rest": 7}, "shares_within_0.3_eV_of_the_conduction_band_bottom_percent": {"Te 5s": 14, "Te 5p": 4, "the rest": 82}, "shares_of_the_highest_filled_state_percent": {"Te 5p": 97, "the rest": 3}, "shares_of_the_lowest_empty_state_percent": {"Te 5s": 18, "Te 5p": 1, "the rest": 82}}, "ground_state": {"method": "r²SCAN+rVV10", "program": "our DFT code", "energy_above_hull_meV_per_atom": 0, "magnetic_order": "none"}, "notes_on_the_results": {"notes": ["The highest energy at which Cs 5p holds most of the states is −8.00 eV, and the next band begins 7.10 eV above that.", "The rest of the states lies in shells that aren't named, such as most elements' outer s, or in no orbital, as between the atoms. At the conduction-band bottom it is so large that the named shells are a poor description. Most metals' empty p shells aren't projected on, so their neighbours' counts and shares take in part of that weight."]}, "run_times": {"this_property": ["Our DFT code, r²SCAN+rVV10 single point with density of states (12 atoms, 36 k-points, 315-point k-mesh for the density of states): 32 s on 16 vCPUs (AMD EPYC)."]}}